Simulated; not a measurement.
{"material": "amorphous SiO₂/largely crystalline HfO₂ with an oxide layer of 75% Th and 25% Mo", "family": "dipole layers between amorphous silica and largely crystalline hafnia", "design": {"dopant": "Mo", "codopant": "Th", "share": 75}, "added_cations_1e14_per_cm2": {"Mo": 1.81, "Th": 5.44}, "method": "Learned potentials made this structure. NEP89 quenched the two films, and PET-MAD relaxed them, and then, with every mass set to 25 u, melted the middle of the stack at 5000 K, held it at 3200 K for 4.5 ps, cooled it to 1400 K in 9 ps and then to 100 K, and relaxed it. r²SCAN at 500 eV (PAW, Γ point, dipole correction) then relaxed it for up to 12 steps, towards 0.12 eV/Å. Atoms tagged 0 stayed where the potentials put them, and those tagged 2 moved as one body. The undoped stacks' and crystalline oxides' values were calculated beforehand in the DFT code, with the same PAW files. A threshold shift is the vacuum step of a blank, which is the same stack with a layer of HfO₂, less this stack's.", "check_against_measurements": "This method missed its check: for six elements, differences between mean shifts were 0.32 V off, where 0.25 was allowed and predicting no change gives 0.44. That supports a large change's direction, and not its size. The other quantities are unchecked. No measured shift was compared for Mo. No measured shift was compared for Th.", "limits": "There is no silicon channel, gate metal or fixed charge, and the layer was put at the interface by hand. The potentials have no explicit long-range electrostatics. PET-MAD's energies favour large dipoles more than r²SCAN's do, so it probably exaggerates differences between layers. The slab's free faces can set its gap. The melt's height is fixed by an assumed volume for each oxide, which the added thickness mostly repeats.", "note": "This is one small glass. Its step scatters from glass to glass by 0.6 to 1.2 V, depending on the layer, so only the mean of many is a prediction. A state's shares are as the DFT code divides it among the atoms, and another division would give other shares.", "zero_of_the_shifts": "The blank only adds HfO₂ to HfO₂, which should shift nothing, yet its vacuum step lies 0.26 ± 0.05 V from that of the stack with no layer, for an unknown cause. So the zero of these shifts is unsure by about that much, and those from the blank were mostly more negative than the measured ones.", "threshold_shift_of_all_cells_V": {"mean": -0.302, "standard_error": 0.068, "cells": 125, "mean_from_the_stack_with_no_layer": -0.033}, "r2SCAN": {"vacuum_step_hafnia_less_silica_eV": -1.566, "slab_gap_eV": 2.569, "highest_filled_state_shares": {"O": 0.95, "Si": 0.0, "Hf": 0.03, "Th": 0.02, "Mo": 0.0}, "lowest_empty_state_shares": {"O": 0.38, "Si": 0.02, "Hf": 0.0, "Th": 0.02, "Mo": 0.58}, "threshold_shift_V": -0.433, "largest_force_left_eV_per_angstrom": 0.06, "dopants": {"Mo": {"effective_coordination_number": 4.0, "oxygen_bond_angstrom": 1.787, "share_of_its_oxygens_on_Si": 0.33, "share_of_its_oxygens_on_Hf": 0.22}, "Th": {"effective_coordination_number": 5.88, "oxygen_bond_angstrom": 2.338, "share_of_its_oxygens_on_Si": 0.28, "share_of_its_oxygens_on_Hf": 0.62}}, "Si_O_Si_bridges": 43, "oxygens_on_one_Si": 10, "O_O_bonds": 0}, "HSE06_on_that_structure": {"vacuum_step_hafnia_less_silica_eV": -1.673, "slab_gap_eV": 3.617}, "structure_from_the_learned_potentials": {"cell_angstrom": [10.5, 10.5, 30.0], "elements": "O O O O Si O O Si O O O Si O O Si O O Si O O O O O O O O O O Si O Si O Si O O Si O Si O O O O Si O Si O O Si O O Si Si Si O O Si O O O O O Si Si O Si Si O Si Si Si O O O O O O O O O O O Hf Hf O Hf Hf O O O O O O O O O O O O O Hf O Hf O Hf O O O Hf O O O O Hf O O O O O Hf O Hf O Hf Hf Hf Hf Hf Hf Hf Hf O O O Hf Hf O O Hf O O O Hf O Hf O O O O O Th O O O Mo Mo O Th O O O Th Th O O O O O Th Th O", "tags": "10111101010011110011001101001001100010001001010101010111000000010100100111211111222121211122212122222212121112221111221211211111212212222222111211111111111111111111111111", "positions_angstrom": [[0.879, 3.554, 11.906], [8.316, 8.392, 5.411], [4.725, 6.208, 12.497], [2.289, 1.846, 13.505], [2.323, 3.11, 12.429], [4.951, 0.23, 15.613], [6.318, 6.711, 5.232], [4.884, 4.699, 12.976], [1.421, 1.264, 5.486], [5.202, 2.019, 9.681], [6.534, 1.057, 5.911], [5.37, 5.598, 5.924], [4.009, 10.068, 10.068], [4.265, 5.652, 9.852], [9.268, 10.133, 14.495], [2.01, 1.112, 15.986], [9.181, 1.003, 5.552], [1.27, 0.757, 8.783], [6.507, 0.055, 10.608], [4.904, 1.313, 12.231], [0.269, 9.429, 5.687], [5.67, 9.144, 5.719], [8.443, 7.435, 12.27], [3.224, 7.691, 8.551], [2.613, 5.385, 7.527], [6.297, 7.144, 10.656], [7.86, 4.992, 8.088], [8.038, 2.604, 7.269], [4.734, 6.795, 10.982], [3.978, 0.631, 5.687], [2.709, 4.539, 6.143], [8.882, 6.17, 10.015], [3.001, 8.832, 9.709], [3.137, 3.019, 6.44], [5.168, 0.045, 7.984], [8.206, 8.943, 8.311], [0.791, 1.702, 10.005], [0.126, 0.5, 6.07], [1.202, 4.577, 5.551], [2.591, 0.856, 7.856], [3.342, 4.095, 13.29], [9.595, 8.329, 7.733], [6.825, 8.054, 5.994], [3.517, 7.891, 11.002], [2.78, 1.459, 6.355], [3.148, 2.785, 11.084], [8.992, 4.563, 5.749], [7.952, 7.309, 10.737], [10.44, 6.802, 5.758], [5.497, 3.819, 11.731], [10.389, 5.257, 6.231], [1.14, 1.434, 14.659], [3.793, 6.082, 8.368], [0.2, 2.714, 14.831], [9.609, 3.688, 9.848], [4.736, 2.512, 11.142], [3.939, 5.173, 5.255], [8.042, 10.459, 7.746], [7.034, 8.044, 7.622], [0.086, 0.824, 7.682], [4.993, 6.322, 7.325], [9.786, 8.22, 6.117], [7.77, 4.099, 6.739], [8.22, 8.7, 9.898], [9.235, 4.966, 8.958], [5.255, 0.392, 9.538], [6.305, 4.276, 6.08], [5.329, 0.082, 6.361], [10.336, 2.712, 10.902], [7.97, 1.132, 6.634], [10.423, 5.112, 7.866], [1.611, 9.712, 9.457], [2.082, 4.676, 16.937], [9.632, 0.0, 21.167], [5.734, 7.084, 24.714], [9.785, 6.953, 21.173], [4.875, 3.438, 21.028], [9.1, 3.617, 21.089], [5.341, 8.791, 19.514], [7.298, 2.896, 16.217], [8.496, 1.832, 22.951], [1.776, 8.829, 24.34], [4.362, 0.08, 23.241], [7.308, 9.717, 17.209], [9.61, 3.582, 23.24], [8.798, 5.43, 20.171], [5.774, 5.327, 22.758], [7.345, 2.434, 19.33], [8.21, 5.661, 18.278], [8.454, 8.459, 19.633], [8.176, 7.078, 24.766], [2.924, 0.08, 24.764], [3.247, 5.33, 22.952], [2.057, 3.702, 21.353], [0.483, 7.082, 24.712], [1.673, 10.247, 20.441], [5.734, 3.58, 24.715], [0.526, 8.828, 22.755], [2.924, 3.58, 24.768], [1.776, 5.33, 24.34], [8.175, 0.079, 24.764], [7.028, 8.829, 24.341], [6.248, 7.258, 17.005], [1.776, 1.828, 24.34], [6.951, 6.442, 20.621], [0.524, 5.33, 22.754], [3.05, 2.145, 19.094], [1.51, 5.568, 20.787], [4.482, 3.472, 16.565], [3.247, 1.831, 22.951], [8.498, 8.829, 22.951], [8.496, 5.331, 22.95], [9.273, 6.639, 13.922], [8.275, 6.211, 15.559], [4.338, 7.175, 21.193], [1.767, 7.64, 20.513], [8.175, 3.581, 24.767], [5.774, 1.822, 22.758], [5.175, 5.42, 20.556], [0.524, 1.821, 22.756], [5.677, 1.561, 20.206], [7.032, 0.212, 20.773], [7.027, 1.828, 24.342], [6.838, 8.663, 20.747], [3.337, 8.946, 20.31], [0.001, 8.797, 20.433], [2.164, 1.841, 20.972], [3.492, 3.919, 18.249], [4.361, 3.581, 23.244], [9.042, 1.726, 20.252], [2.924, 7.08, 24.765], [5.775, 8.828, 22.757], [4.123, 0.298, 21.086], [9.612, 0.081, 23.239], [7.027, 5.33, 24.342], [3.247, 8.83, 22.951], [0.484, 3.582, 24.71], [4.362, 7.082, 23.241], [5.734, 0.081, 24.713], [0.483, 0.08, 24.712], [6.688, 1.552, 13.76], [7.524, 1.245, 17.402], [0.106, 9.152, 18.448], [9.612, 7.081, 23.239], [9.298, 8.598, 14.992], [3.001, 7.276, 16.194], [0.385, 6.924, 17.176], [0.288, 0.145, 14.117], [8.32, 10.216, 13.1], [8.646, 2.872, 14.004], [5.608, 0.919, 18.286], [5.39, 4.708, 18.65], [3.054, 9.464, 18.385], [6.598, 0.159, 12.497], [1.602, 6.25, 16.157], [5.717, 4.375, 14.303], [6.546, 5.032, 16.67], [5.727, 9.372, 13.095], [8.697, 0.736, 15.523], [0.526, 1.987, 19.818], [4.591, 2.104, 14.847], [1.213, 0.508, 18.117], [3.202, 5.377, 19.631], [0.185, 5.177, 19.497], [0.759, 6.246, 14.539], [8.886, 4.846, 13.292], [9.295, 1.108, 18.295], [5.043, 9.197, 17.211], [8.594, 7.877, 17.34], [9.272, 2.089, 11.92]]}, "structure_after_r2SCAN": {"cell_angstrom": [10.5, 10.5, 30.0], "elements": "O O O O Si O O Si O O O Si O O Si O O Si O O O O O O O O O O Si O Si O Si O O Si O Si O O O O Si O Si O O Si O O Si Si Si O O Si O O O O O Si Si O Si Si O Si Si Si O O O O O O O O O O O Hf Hf O Hf Hf O O O O O O O O O O O O O Hf O Hf O Hf O O O Hf O O O O Hf O O O O O Hf O Hf O Hf Hf Hf Hf Hf Hf Hf Hf O O O Hf Hf O O Hf O O O Hf O Hf O O O O O Th O O O Mo Mo O Th O O O Th Th O O O O O Th Th O", "tags": "10111101010011110011001101001001100010001001010101010111000000010100100111211111222121211122212122222212121112221111221211211111212212222222111211111111111111111111111111", "positions_angstrom": [[0.786, 3.621, 11.787], [8.316, 8.392, 5.411], [4.712, 6.187, 12.469], [2.121, 1.82, 13.292], [2.216, 3.132, 12.283], [4.789, 0.045, 15.357], [6.318, 6.711, 5.232], [4.799, 4.655, 12.897], [1.421, 1.264, 5.486], [5.128, 2.033, 9.6], [6.534, 1.057, 5.911], [5.37, 5.598, 5.924], [3.985, 10.061, 10.049], [4.222, 5.636, 9.852], [9.182, 10.016, 14.33], [1.956, 1.07, 15.765], [9.181, 1.003, 5.552], [1.27, 0.757, 8.783], [6.503, 0.078, 10.503], [4.794, 1.266, 12.102], [0.269, 9.429, 5.687], [5.67, 9.144, 5.719], [8.322, 7.409, 12.229], [3.225, 7.689, 8.541], [2.613, 5.385, 7.527], [6.246, 7.135, 10.581], [7.86, 4.992, 8.088], [8.038, 2.604, 7.269], [4.698, 6.791, 10.96], [3.978, 0.631, 5.687], [2.709, 4.539, 6.143], [8.885, 6.174, 10.001], [2.984, 8.826, 9.699], [3.137, 3.019, 6.44], [5.168, 0.045, 7.984], [8.206, 8.943, 8.311], [0.756, 1.689, 9.996], [0.126, 0.5, 6.07], [1.202, 4.577, 5.551], [2.591, 0.856, 7.856], [3.24, 4.083, 13.174], [9.595, 8.329, 7.733], [6.825, 8.054, 5.994], [3.479, 7.883, 10.994], [2.78, 1.459, 6.355], [3.063, 2.81, 10.956], [8.992, 4.563, 5.749], [7.898, 7.29, 10.688], [10.44, 6.802, 5.758], [5.411, 3.79, 11.651], [10.389, 5.257, 6.231], [1.019, 1.374, 14.478], [3.793, 6.082, 8.368], [0.049, 2.618, 14.713], [9.515, 3.634, 9.79], [4.642, 2.495, 11.057], [3.939, 5.173, 5.255], [8.042, 10.459, 7.746], [7.034, 8.044, 7.622], [0.086, 0.824, 7.682], [4.993, 6.322, 7.325], [9.786, 8.22, 6.117], [7.77, 4.099, 6.739], [8.202, 8.693, 9.892], [9.235, 4.966, 8.958], [5.217, 0.408, 9.517], [6.305, 4.276, 6.08], [5.329, 0.082, 6.361], [10.257, 2.689, 10.858], [7.97, 1.132, 6.634], [10.423, 5.112, 7.866], [1.597, 9.708, 9.446], [1.947, 4.594, 16.65], [9.358, -0.151, 20.916], [5.448, 6.933, 24.449], [9.533, 6.799, 20.915], [4.577, 3.277, 20.764], [8.818, 3.464, 20.844], [5.072, 8.623, 19.238], [7.195, 2.775, 16.048], [8.21, 1.682, 22.687], [1.49, 8.679, 24.075], [4.076, -0.07, 22.976], [7.047, 9.559, 16.918], [9.324, 3.432, 22.976], [8.539, 5.281, 19.936], [5.488, 5.176, 22.493], [7.078, 2.28, 19.082], [7.986, 5.548, 18.06], [8.19, 8.316, 19.402], [7.889, 6.928, 24.501], [2.638, -0.071, 24.5], [2.961, 5.18, 22.688], [1.778, 3.568, 21.121], [0.197, 6.932, 24.447], [1.399, 10.104, 20.166], [5.448, 3.429, 24.451], [0.24, 8.678, 22.49], [2.638, 3.429, 24.503], [1.489, 5.179, 24.075], [7.889, -0.071, 24.499], [6.742, 8.678, 24.076], [6.041, 7.112, 16.766], [1.49, 1.677, 24.075], [6.677, 6.29, 20.38], [0.238, 5.18, 22.489], [2.76, 2.002, 18.832], [1.236, 5.433, 20.521], [4.312, 3.271, 16.379], [2.961, 1.681, 22.687], [8.212, 8.679, 22.686], [8.209, 5.18, 22.685], [9.157, 6.481, 13.776], [8.134, 6.046, 15.388], [4.056, 7.034, 20.932], [1.502, 7.499, 20.23], [7.889, 3.431, 24.503], [5.488, 1.671, 22.493], [4.889, 5.276, 20.309], [0.238, 1.671, 22.491], [5.409, 1.398, 19.937], [6.746, 0.045, 20.529], [6.741, 1.678, 24.077], [6.558, 8.499, 20.494], [3.065, 8.806, 20.032], [-0.264, 8.66, 20.181], [1.887, 1.72, 20.713], [3.26, 3.762, 17.998], [4.075, 3.431, 22.979], [8.773, 1.569, 20.008], [2.638, 6.929, 24.501], [5.489, 8.677, 22.493], [3.846, 0.148, 20.826], [9.326, -0.07, 22.974], [6.741, 5.179, 24.077], [2.961, 8.68, 22.686], [0.198, 3.431, 24.445], [4.076, 6.931, 22.976], [5.448, -0.069, 24.449], [0.197, -0.07, 24.447], [6.565, 1.437, 13.656], [7.279, 1.074, 17.174], [-0.147, 9.002, 18.197], [9.326, 6.93, 22.974], [9.212, 8.485, 14.841], [2.872, 7.235, 15.942], [0.23, 6.817, 16.904], [0.207, 0.039, 13.99], [8.254, 10.124, 12.94], [8.479, 2.796, 13.925], [5.35, 0.749, 18.036], [5.13, 4.586, 18.424], [2.785, 9.34, 18.11], [6.543, 0.085, 12.384], [1.477, 6.183, 15.907], [5.618, 4.273, 14.21], [6.363, 4.89, 16.501], [5.644, 9.288, 12.919], [8.577, 0.601, 15.355], [0.25, 1.834, 19.566], [4.374, 1.928, 14.658], [0.965, 0.362, 17.867], [2.924, 5.219, 19.378], [-0.082, 5.006, 19.246], [0.674, 6.134, 14.282], [8.778, 4.737, 13.066], [9.019, 0.895, 18.092], [4.784, 9.003, 16.933], [8.382, 7.77, 17.106], [9.226, 2.021, 11.877]]}, "run_times": ["melt and quench of 2 cells with the learned potential PET-MAD, 64 runs (170 atoms): 2,316 to 6,025 s each on 4 vCPUs (AMD EPYC, Intel Xeon).", "r²SCAN relaxation, 127 runs (170 atoms): 137 to 1,621 s each on 16 vCPUs (AMD EPYC, Intel Xeon).", "HSE06 single point, 4 runs (170 atoms): 528 to 2,302 s each on 16 vCPUs (AMD EPYC, Intel Xeon)."]}